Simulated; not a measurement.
{"formula": "Ba3SrPt2O9", "space_group": "P-3m1", "property": "plasma frequency and Fermi velocity", "method": {"name": "r²SCAN", "program": "The DFT code and BoltzTraP2 26.3.1", "known_error": "In our tests on 28 metals, its plasma frequencies missed the measured ones by 13% in the median and were mostly too high, most of all in the magnets Fe and FeSn, at 1.7 and 2.6 times the measured."}, "notes": ["BoltzTraP2 interpolated the bands from 306 irreducible k-points. The sums over the Fermi surface are at 300 K, without spin–orbit coupling. The plasma frequency is Drude's, unscreened. All electrons are taken to have one mean free path λ, which isn't calculated. Correlations that make electrons heavier are left out.", "These are the figures of the magnetic order that is given, and can change much with that order.", "The remaining notes are on the crystal's structure and ground state.", "Without a U, r²SCAN can turn an insulating oxide or halide with moments into a metal.", "r²SCAN can give a metal moments that are too large, or that the real one lacks, and can choose the wrong order."], "caution": "The crystal's structure or ground state is in some doubt; see the notes after the results.", "values": {"plasma_frequency_eV": 1.28, "rms_fermi_velocity_1e5_m_per_s": 1.31, "resistivity_times_mean_free_path_1e-16_ohm_m2": 41.8, "lowest_plasma_frequency_eV": 1.27, "highest_plasma_frequency_eV": 1.31, "resistivity_times_mean_free_path_along_best_axis_1e-16_ohm_m2": 37.5, "resistivity_times_mean_free_path_along_worst_axis_1e-16_ohm_m2": 44.4, "spin_polarisation_of_current_percent": -100}, "structure": {"cell": {"a": 5.906, "c": 7.372}, "sites": [["Ba", "1a", 0, 0, 0], ["Ba", "2d", "1/3", "2/3", 0.3194], ["Sr", "1b", 0, 0, 0.5], ["Pt", "2d", "1/3", "2/3", 0.845], ["O", "3e", 0.5, 0, 0], ["O", "6i", 0.1809, 0.8191, 0.6933]], "relaxed_in": "r²SCAN", "starting_structure": "a calculated one from the Alexandria database"}, "ground_state": {"method": "r²SCAN", "program": "dft", "energy_above_hull_meV_per_atom": 36, "magnetic_order": "ferromagnetic"}, "notes_on_the_results": {"notes": ["The plasma frequency is 1.27 eV in the ab plane and 1.31 along c, with a root mean square of 1.28.", "The resistivity times λ is 44.4 × 10⁻¹⁶ Ω m² in the ab plane and 37.5 along c, with a harmonic mean of 41.8.", "The mean plasma frequency is 0.01 eV for the majority spin and 1.28 eV for the minority spin, which add in squares. In these sums the two spins have 0.00 and 0.55 states per eV and atom. With one relaxation time, the current's spin polarisation is 100%, in favour of the minority spin.", "The remaining notes are on the crystal's structure and ground state.", "The Pt ions lie on a symmetry axis and, by a rough count from the net moment, may have their d level partly filled. Uniform strains that split it led to no clearly lower state, but no run started from a Jahn–Teller distortion that alternates from ion to ion. So r²SCAN could have missed a gap that needs such a distortion, or an order of the orbitals or charges.", "The ground state's Fermi level lies about 0.3 eV below a gap of about 1.4 eV, with 2 holes between them for every 15 atoms.", "The moments vanish in a run with spin–orbit coupling, so the magnetic order that is given may exist only without it."]}, "run_times": {"this_property": ["r²SCAN single point with band energies, 5 runs (15 atoms, 576 k-points, spin-polarised): from 27 s (bands at 55 k-points) to 99 s (bands at 320 k-points) on 16 vCPUs (AMD EPYC), summing to 4.2 min.", "BoltzTraP2, band interpolation and Boltzmann transport, 3 runs (15 atoms, 10 bands): from 4 s (55 irreducible k-points) to 5 s (306 irreducible k-points) on 4 vCPUs (AMD EPYC), summing to 14 s.", "Together these used 69 vCPU-minutes."]}}